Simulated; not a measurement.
{"material": "amorphous Ge₃₆Hf₂₇Ta₂₆Si₁₁ oxide", "family": "optical oxide films and glasses", "design": {"base": "Ge", "second": "Hf", "second_percent": 27, "third": "Ta", "third_percent": 26, "fourth": "Si", "fourth_percent": 11}, "nominal_atomic_percent": {"Ge": 11.5, "Hf": 8.63, "O": 68.05, "Si": 3.51, "Ta": 8.31}, "method": "One cell of this glass, which learned potentials quenched from the melt and DFT then relaxed. One cell's values scatter about the glass's. Springs kept the hot anions from pairing. So fast a quench leaves more disorder than a real glass has, and the composition may really crystallise or unmix. VASP then calculated the cells in r²SCAN+rVV10 at one k-point, without spin. A cell counts as relaxed if no force is over 0.15 eV/Å. A learned potential proposes how the ions follow a strain or a field, and directions in which it slides are pinned. That can leave one cell's modulus a fifth too high. The moduli are Voigt's averages, an upper bound. Neighbours are counted within 1.32 times the cation's usual distance to its three nearest anions, and their means are over the cations. The mean bond length averages each kind of bond's median. The formation energy is from the elements' crystals and molecules, whose runs had their own cutoff and k-meshes, with no correction. The electrons' responses are plain r²SCAN's. The spectrum is of independent electrons on a finer mesh, with the empty bands raised by HSE06's shift. Tauc's line is fitted where α is 30,000 to 200,000 per cm, and no gap is given where it ends well below the cells' lowest transitions. The index is at 633 nm, from ε∞ in a finite field, with that spectrum's dispersion.", "check_against_measurements": {"summary": "Against measurements on dense films and bulk glasses of oxides and oxynitrides, this method's mean error, and its root-mean-square error in a change, were: density 1% low and 5% (45 cases); Young's modulus 18% low and 21% (29 cases); index 1% high and 3% (34 cases); dielectric constant κ 3% low and 37% (76 cases); Tauc gap 13% low and 23% (31 cases, and 1 with no value). Over amorphous materials of all sorts, they were 1% high and 2% for 50 bond lengths, and 1% high and 13% for 53 coordination numbers. No formation energy or thermal conductivity was compared.", "properties": {"density": {"bar": "met", "least_change_taken_as_resolved": "12%"}, "Young's modulus": {"bar": "missed, with an error in a change of 21% (23% among films), against a bar of 11% and 64% for predicting no change", "least_change_taken_as_resolved": "26%"}, "refractive index": {"bar": "missed, with an error in a change of 4.1% among films, against a bar of 3.5% and 19% for predicting no change", "least_change_taken_as_resolved": "7%"}, "dielectric constant κ": {"bar": "missed, with an error in a change of 37% (45% among films), against a bar of 15% and 90% for predicting no change", "least_change_taken_as_resolved": "57%"}, "Tauc gap": {"bar": "missed, with an error in a change of 23%, against a bar of 9% and 39% for predicting no change", "least_change_taken_as_resolved": "26%"}, "mean bond length": {"bar": "missed, with an error in a change of 2.7% among films, against a bar of 2% and 22% for predicting no change", "least_change_taken_as_resolved": "4%"}, "mean coordination number": {"bar": "missed, with an error in a change of 13% (15% among films), against a bar of 10% and 69% for predicting no change", "least_change_taken_as_resolved": "17%"}}}, "atoms_in_the_cell": {"Ge": 11, "Hf": 8, "O": 69, "Si": 3, "Ta": 10}, "density_g_per_cm3": 6.213, "youngs_modulus_gpa": 96.081, "mean_coordination": 5.188, "mean_bond_length_angstrom": 1.924, "formation_energy_ev_per_atom": -2.744, "bulk_modulus_gpa": 67.814, "shear_modulus_gpa": 38.011, "failures": [], "structure_from_the_learned_potential": {"cubic_cell_side_angstrom": 11.346, "positions_angstrom": {"Ge": [[10.521, 4.384, 3.656], [5.513, 1.621, 9.98], [8.294, 8.94, 3.136], [7.704, 1.271, 7.7], [2.092, 7.279, 7.024], [6.629, 4.538, 10.896], [8.215, 2.97, 5.108], [3.705, 8.531, 4.851], [4.134, 6.314, 11.072], [2.086, 3.482, 8.552], [4.023, 0.562, 4.727]], "Hf": [[3.374, 0.952, 1.222], [9.309, 0.919, 2.425], [10.194, 7.357, 5.609], [4.731, 5.212, 7.828], [2.377, 2.824, 3.606], [9.783, 11.138, 5.422], [6.699, 8.32, 6.315], [9.195, 8.194, 10.907]], "O": [[4.49, 6.796, 9.429], [0.6, 3.856, 0.692], [9.604, 7.797, 3.521], [3.801, 1.392, 10.513], [3.914, 3.603, 4.561], [8.14, 2.735, 6.834], [7.854, 8.33, 8.252], [9.266, 4.354, 4.876], [4.798, 10.9, 0.937], [11.206, 6.138, 4.245], [9.771, 2.001, 0.151], [10.303, 9.281, 5.779], [10.355, 5.044, 10.478], [6.486, 0.289, 10.497], [7.672, 0.312, 1.49], [5.517, 3.986, 6.565], [11.107, 0.155, 3.558], [6.598, 4.949, 9.182], [2.102, 0.363, 7.728], [1.786, 0.022, 0.235], [10.555, 11.114, 1.052], [10.473, 7.52, 0.881], [1.627, 2.84, 6.969], [3.599, 7.9, 0.34], [3.079, 5.854, 6.95], [0.081, 11.258, 9.662], [8.712, 10.185, 10.582], [0.673, 3.61, 4.047], [3.592, 8.067, 3.169], [5.395, 9.341, 7.679], [2.897, 3.651, 1.849], [10.193, 5.303, 2.132], [9.477, 5.546, 7.981], [8.177, 8.915, 1.334], [4.951, 7.657, 5.585], [6.654, 3.241, 4.359], [5.567, 5.644, 0.458], [4.241, 10.226, 4.894], [8.173, 11.267, 6.685], [8.38, 7.029, 6.199], [5.902, 9.099, 2.004], [11.264, 0.83, 6.28], [8.134, 4.292, 0.385], [3.767, 3.749, 8.821], [4.073, 1.322, 3.131], [3.426, 10.37, 9.633], [6.079, 1.649, 8.311], [7.165, 8.761, 4.432], [2.784, 10.449, 2.276], [8.888, 10.534, 3.558], [8.064, 6.741, 10.298], [6.217, 6.564, 7.344], [0.332, 6.911, 7.125], [5.847, 2.973, 11.026], [2.714, 8.301, 8.28], [1.196, 4.954, 8.81], [8.88, 1.507, 4.406], [1.513, 2.229, 9.64], [9.845, 2.95, 2.49], [2.739, 5.289, 11.153], [10.705, 7.719, 9.619], [5.139, 1.504, 5.652], [0.666, 8.948, 2.568], [1.628, 1.338, 2.313], [5.829, 9.059, 10.536], [2.341, 1.13, 5.143], [8.878, 1.183, 9.033], [2.123, 8.216, 5.517], [1.446, 6.037, 1.941]], "Si": [[5.282, 3.125, 5.256], [1.429, 1.272, 6.562], [1.914, 4.705, 1.085]], "Ta": [[2.042, 0.392, 9.671], [11.307, 7.159, 2.475], [7.817, 6.503, 8.383], [4.433, 8.869, 9.131], [0.79, 10.871, 2.148], [9.992, 3.906, 0.668], [9.816, 0.388, 10.431], [6.706, 10.292, 0.483], [4.094, 9.106, 1.709], [10.981, 5.986, 8.983]]}}, "structure_relaxed_by_dft": {"cubic_cell_side_angstrom": 11.177, "positions_angstrom": {"Ge": [[10.318, 4.265, 3.632], [5.485, 1.742, 9.844], [8.146, 8.694, 3.028], [7.479, 1.005, 7.508], [2.016, 7.223, 6.773], [6.646, 4.806, 10.651], [8.056, 2.835, 5.012], [3.63, 8.417, 4.692], [3.962, 6.262, 10.915], [2.127, 3.402, 8.371], [4.097, 0.58, 4.716]], "Hf": [[3.351, 1.106, 1.268], [9.178, 0.827, 2.402], [9.829, 7.023, 5.662], [4.656, 5.346, 7.609], [2.326, 2.774, 3.684], [9.687, 10.797, 5.327], [6.422, 8.695, 6.085], [9.014, 7.97, 10.694]], "O": [[4.172, 6.673, 9.248], [0.549, 3.764, 0.644], [9.324, 7.471, 3.542], [3.785, 1.441, 10.382], [3.84, 3.677, 4.556], [7.982, 2.492, 6.713], [8.441, 8.207, 8.681], [9.06, 4.276, 4.865], [4.703, 10.787, 0.912], [11.008, 5.968, 4.293], [9.464, 1.898, 0.142], [10.099, 8.933, 5.76], [10.013, 4.562, 10.016], [6.498, 0.457, 10.45], [7.474, 0.19, 1.672], [5.672, 4.293, 6.302], [11.007, 0.149, 3.633], [6.517, 5.016, 8.84], [2.217, 0.309, 7.64], [1.863, 11.156, 0.333], [10.464, 10.953, 1.059], [10.307, 7.366, 0.924], [1.561, 2.751, 6.823], [3.325, 7.815, 0.293], [2.974, 5.782, 6.67], [0.169, 10.986, 9.544], [8.576, 10.031, 10.544], [0.599, 3.472, 4.1], [3.595, 7.879, 3.049], [5.376, 9.748, 7.53], [2.873, 3.443, 1.818], [10.032, 5.175, 2.109], [9.293, 5.711, 7.517], [8.015, 8.649, 1.257], [4.845, 7.579, 5.56], [6.559, 3.153, 4.161], [5.478, 5.766, 0.426], [4.388, 10.064, 4.9], [7.821, 10.766, 6.457], [7.864, 7.239, 6.218], [5.753, 8.865, 1.824], [11.123, 0.631, 6.278], [7.954, 4.272, 0.522], [3.821, 3.736, 8.452], [4.128, 1.371, 3.143], [3.419, 10.114, 9.588], [5.917, 1.514, 8.153], [6.876, 8.807, 4.179], [2.797, 10.344, 2.483], [8.966, 10.185, 3.455], [7.828, 6.421, 10.259], [5.91, 7.288, 7.73], [0.311, 6.802, 7.013], [5.779, 3.214, 10.694], [2.836, 8.33, 7.828], [1.272, 4.887, 8.665], [8.73, 1.342, 4.38], [1.535, 2.185, 9.487], [9.661, 2.839, 2.483], [2.699, 5.087, 10.988], [10.743, 7.3, 9.68], [5.098, 1.636, 5.674], [0.662, 8.771, 2.599], [1.604, 1.354, 2.346], [5.821, 8.92, 10.259], [2.362, 1.04, 5.08], [8.786, 0.92, 8.724], [1.998, 8.154, 5.251], [1.456, 5.84, 2.014]], "Si": [[5.257, 3.24, 5.161], [1.441, 1.152, 6.495], [1.883, 4.541, 1.094]], "Ta": [[2.093, 0.333, 9.581], [11.131, 6.991, 2.513], [7.644, 6.615, 8.214], [4.493, 8.762, 8.814], [0.838, 10.692, 2.201], [9.773, 3.79, 0.634], [9.695, 0.325, 10.24], [6.598, 10.143, 0.466], [3.946, 9.022, 1.6], [10.794, 5.74, 8.757]]}}, "run_times": ["melt and quench on the learned potential PET-MAD-S 1.6 (with VASP's single points, to correct its pressure), 6 runs (97 to 101 atoms): 7,468 to 16,866 s each on 4 vCPUs (AMD EPYC).", "r²SCAN+rVV10 relaxation in VASP, 6 runs (97 to 101 atoms): 704 to 4,331 s each on 16 vCPUs (AMD EPYC, Intel Xeon).", "r²SCAN response to a field in VASP, 4 runs (97 to 100 atoms): 1,411 to 2,512 s each on 16 vCPUs (AMD EPYC, Intel Xeon).", "r²SCAN+rVV10 force constants in VASP, 4 runs (97 to 100 atoms): 1,061 to 1,282 s each on 16 vCPUs (AMD EPYC, Intel Xeon).", "r²SCAN+rVV10 elastic constants in VASP, 6 runs (97 to 101 atoms): 1,578 to 3,255 s each on 16 vCPUs (AMD EPYC, Intel Xeon).", "HSE06 levels in VASP, 4 runs (97 to 100 atoms): 176 to 364 s each on 16 vCPUs (AMD EPYC, Intel Xeon).", "r²SCAN optical spectrum in VASP, 4 runs (97 to 100 atoms): 771 to 1,019 s each on 16 vCPUs (AMD EPYC)."]}